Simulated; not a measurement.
{"formula": "SrNiBi3", "space_group": "Pmn2_1", "property": "Bader charges", "method": {"name": "r²SCAN+rVV10, with Bader's analysis of the density", "program": "our DFT code", "known_error": "In our tests on over 100 crystals, our DFT code's and VASP's mean charges of an element differed by 0.01 e in the median, and by about 0.3 e at most, in perchlorates, where our DFT code's match a calculation with all the electrons."}, "notes": ["Sites are numbered by element in the order of the structure's list, and are given only where an element's atoms differ by 0.05 e or more.", "A Bader charge is not an oxidation state: in a salt it's usually smaller, and in an alloy it also counts how the atoms share the space.", "Our own script averages the atoms' charges, and gives any maximum of the density on a bond between two like atoms of a non-metal or metalloid to those atoms.", "Electrons between the atoms, as in an electride, count as an atom's unless the density has a maximum there.", "The values leave out spin–orbit coupling."], "structure": {"cell": {"a": 6.941, "b": 6.379, "c": 6.279}, "sites": [["Sr", "2a", 0, 0.1437, 0], ["Ni", "2a", 0, 0.5984, 0.2535], ["Bi", "2a", 0, 0.8857, 0.5398], ["Bi", "4b", 0.2443, 0.3452, 0.453]], "relaxed_in": "r²SCAN+rVV10", "starting_structure": "a calculated one from the Alexandria database"}, "values": {"mean_charges_e": {"Sr": 1.38, "Ni": -0.33, "Bi": -0.35}, "charges_of_unlike_sites_e": {"Bi1": -0.57, "Bi2": -0.24}, "mean_basin_volumes_Å3": {"Sr": 20.5, "Ni": 16.5, "Bi": 34.0}}, "ground_state": {"method": "r²SCAN+rVV10", "program": "our DFT code", "energy_above_hull_meV_per_atom": 79, "magnetic_order": "none"}, "run_times": {"this_property": ["Our DFT code, r²SCAN+rVV10 single point with Bader charges (10 atoms, 336 k-points): 22 s on 16 vCPUs (AMD EPYC)."]}}